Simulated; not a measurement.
{"formula": "Y2BiWO8", "space_group": "Cmmm", "property": "relaxed structure and formation energy", "method": {"name": "r²SCAN", "program": "dft", "known_error": "On oxides and halides in our tests, it missed measured formation enthalpies by 0.07 eV per atom and volumes by 1% on average. Its competing phases and elements may have used any of our builds. Put on one zero, their energies agreed within 0.13 meV per atom in nine of ten, but about one magnetic run in fifty ended in another state."}, "notes": ["A learned potential took the relaxation's first steps, and DFT finished it. No distortion of lower symmetry was looked for, except any that an order of spins or orbitals brings, so the crystal may be unstable against one.", "The values with spin–orbit coupling rest on a further run, with no atom moved. All the others leave it out. In our tests on four compounds of Pb, formation energies lay 0.12 eV per atom below measured enthalpies on average without the coupling, and 0.03 below with it.", "The hull is built from a list of measured and predicted phases of these elements, in the same method. Most of those were relaxed by a learned potential and then loosely by DFT, which in a few left the potential's cell as it was.", "In our tests the cohesive energies of 22 transition metals missed by 0.4 eV per atom on average, and a compound carries its elements' errors in proportion.", "Without spin–orbit coupling, which lowers free atoms of Tl, Pb, Bi and Po, the cohesive energy is too high.", "The states at the Fermi level are averaged over about 0.1 eV.", "A label such as O1 counts that element's sites, in the structure's order.", "Our list of phases has no other structure of this formula, so none was compared."], "values": {"formation_energy_eV_per_atom": -2.635, "energy_above_hull_meV_per_atom": 131, "cohesive_energy_eV_per_atom": 6.07, "band_gap_eV": 0.0, "states_at_fermi_level_per_eV_per_atom": 0.15, "unenhanced_sommerfeld_coefficient_mJ_per_K2_per_mol_of_atoms": 0.36, "density_g_per_cm3": 6.91, "volume_Å3_per_atom": 14.0, "magnetic_order": "none", "formation_energy_with_spin_orbit_eV_per_atom": -2.588, "band_gap_with_spin_orbit_eV": 0.0, "states_at_fermi_level_with_spin_orbit_per_eV_per_atom": 0.16, "dimensions_of_bonding": 3, "is_polar": false, "nearest_neighbours_Å": {"W–O": 1.91, "Bi–O": 2.12, "Y–O": 2.2}, "neighbours": {"Y": "6 O (2 at 2.20, 2 at 2.27 and 2 at 2.29 Å) [YO₆ octahedron, angles 76 to 98°]", "Bi": "6 O (2 at 2.12 and 4 at 2.32 Å) [BiO₆ octahedron, angles 68 to 112°]", "W": "6 O (2 at 1.91 and 4 at 1.95 Å) [WO₆ octahedron, angles 84 to 96°]", "O1": "1 Bi at 2.12 Å and 2 Y at 2.20 Å", "O2": "1 W at 1.91 Å and 2 Y at 2.27 Å", "O3": "1 W at 1.95 Å, 1 Y at 2.29 Å and 1 Bi at 2.32 Å"}, "shortest_distances_of_other_pairs_Å": {"Y–Y": 3.27, "Bi–W": 3.38, "Y–W": 3.84, "Y–Bi": 3.89}, "lowest_mixture_of_other_formulas": [{"formula": "Y2WO6", "space_group": "P2/c", "share_of_atoms": 0.75, "formation_energy_eV_per_atom": -3.321, "structure_is_from": "the Materials Project"}, {"formula": "BiO2", "space_group": "C2/c", "share_of_atoms": 0.25, "formation_energy_eV_per_atom": -1.1, "structure_is_from": "the Materials Project"}], "energy_above_that_mixture_meV_per_atom": 131}, "structure": {"cell": {"a": 6.952, "b": 7.158, "c": 6.751}, "sites": [["Y", "4k", 0, 0, 0.2575], ["Bi", "2b", 0.5, 0, 0], ["W", "2c", 0.5, 0, 0.5], ["O", "4g", 0.1944, 0, 0], ["O", "4h", 0.2252, 0, 0.5], ["O", "8n", 0, 0.3185, 0.2854]], "relaxed_in": "r²SCAN", "before_relaxation": {"source": "a calculated one from the Alexandria database", "space_group": "Cmmm", "cell": {"a": 7.031, "b": 7.261, "c": 6.849}, "sites": [["Y", "4k", 0, 0, 0.2579], ["Bi", "2b", 0.5, 0, 0], ["W", "2c", 0.5, 0, 0.5], ["O", "4g", 0.1918, 0, 0], ["O", "4h", 0.2228, 0, 0.5], ["O", "8n", 0, 0.3177, 0.2855]]}}, "notes_on_the_results": {"notes": ["Through its 6 O, Y shares edges with 2 Y, and corners with 4 Bi and 4 W. Through its 6 O, Bi shares edges with 2 W, and corners with 8 Y. Through its 6 O, W shares edges with 2 Bi, and corners with 8 Y.", "The formation energy is relative to hcp Y (ferromagnetic in r²SCAN, unlike the real metal; the moments lower that metal by about 40 meV per Y atom), rhombohedral Bi, bcc W and O₂ molecules.", "No lower state came from starting with parallel spins.", "Its Fermi level lies about 0.9 eV below a gap of about 1.2 eV, with 1 hole between them for every 12 atoms."]}, "run_times": {"relaxation_and_ground_state": ["The learned potential PET-MAD, first guess at the structure, which DFT may not use (12 atoms): 11 s on 4 vCPUs (Intel Xeon).", "r²SCAN single point, 5 runs (12 atoms): from 8 s (108 k-points, light settings) to 21 s (500 k-points) on 4 vCPUs (AMD EPYC), summing to 70 s.", "r²SCAN relaxation (12 atoms, 216 k-points, 5 steps): 10 s on 16 vCPUs (AMD EPYC).", "r²SCAN single point with band energies (12 atoms, 256 k-points, bands at 214 k-points): 11 s on 16 vCPUs (AMD EPYC).", "r²SCAN single point with density of states (12 atoms, 108 k-points, 864-point k-mesh for the density of states): 8 s on 16 vCPUs (AMD EPYC).", "r²SCAN+SOC single point with density of states (12 atoms, 108 k-points, 864-point k-mesh for the density of states): 23 s on 16 vCPUs (AMD EPYC).", "Together these used 19 vCPU-minutes."]}}